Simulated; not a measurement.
{"formula": "C16H12F3NO4S", "space_group": "P-1", "property": "orbital make-up of the electronic states", "method": {"name": "r²SCAN+rVV10, with Löwdin's projections of the states", "program": "our DFT code", "known_error": "In our tests on 61 crystals, our DFT code and VASP agreed within 0.05 eV on a centre and 1 point on a share nine times in ten, but another choice of orbitals often changes a share by 10 to 60% of itself, and typically moves a centre by 0.1 eV, or by 0.3 for an early metal's d and 0.7 for a metal's p."}, "notes": ["Our DFT code projects the states on free atoms' orbitals, made orthogonal by Löwdin's method, and our own script averages over energy, so counts and shares are approximate.", "A shell's centre is the mean energy of the middle 80% of its filled states, over all its element's atoms, and its marks are the means around their 10% and 90% points. Its count includes its share of the bonds, so a formally empty shell has one too.", "Energies are from the valence-band top, and states are counted down to −12 eV. A shell may have gaps between its marks, so its centre is a mean and needn't be a level. Weight in a distant band can pull a mark far out, and the centre too.", "The shares of the highest filled and the lowest empty state are means over any states that are degenerate with them. Those within 0.3 eV can differ, since a flatter band nearby can outweigh that state.", "The rest of the states lies in shells that aren't named, such as most elements' outer s, or in no orbital, as between the atoms.", "The remaining notes are on the crystal's structure and ground state.", "In a crystal of molecules, the gap in r²SCAN+rVV10 was typically 35 to 45% narrower than by G₀W₀ in our tests."], "caution": "Some of these results are doubtful; see the notes after them.", "structure": {"cell": {"a": 8.327, "b": 8.405, "c": 11.973, "alpha": 68.83, "beta": 71.81, "gamma": 89.42}, "sites": [["C", "2i", -0.008, 0.3225, 0.3307], ["C", "2i", 0.0075, 0.776, 0.3225], ["C", "2i", 0.05, 0.3765, 0.6799], ["C", "2i", 0.0447, 0.3255, 0.1957], ["C", "2i", 0.0496, 0.4885, 0.3326], ["C", "2i", 0.1621, 0.7907, 0.3419], ["C", "2i", 0.2107, 0.1932, 0.4159], ["C", "2i", 0.2056, 0.5049, 0.3497], ["C", "2i", 0.2654, 0.0476, 0.9978], ["C", "2i", 0.2605, 0.6552, 0.3578], ["C", "2i", 0.3241, 0.946, 0.9155], ["C", "2i", 0.3444, 0.772, 0.9684], ["C", "2i", 0.3554, 0.0218, 0.7848], ["C", "2i", 0.3954, 0.6766, 0.8929], ["C", "2i", 0.405, 0.9286, 0.7074], ["C", "2i", 0.4257, 0.7562, 0.7626], ["H", "2i", 0.0694, 0.1184, 0.6876], ["H", "2i", 0.1464, 0.7071, 0.6291], ["H", "2i", 0.1721, 0.3928, 0.6916], ["H", "2i", 0.1273, 0.0208, 1.0442], ["H", "2i", 0.205, 0.9063, 0.3496], ["H", "2i", 0.3211, 1.0125, 0.0735], ["H", "2i", 0.3198, 0.7113, 0.0699], ["H", "2i", 0.3413, 0.1568, 0.7428], ["H", "2i", 0.2959, 0.1852, 0.9427], ["H", "2i", 0.3762, 0.6661, 0.3785], ["H", "2i", 0.4094, 0.5417, 0.9336], ["H", "2i", 0.4263, 0.9882, 0.6068], ["O", "2i", 0.0565, 0.1789, 0.4051], ["O", "2i", 0.2705, 0.0655, 0.4641], ["O", "2i", 0.4266, 0.4541, 0.7503], ["O", "2i", 0.4469, 0.7054, 0.555], ["N", "2i", 0.2955, 0.3577, 0.3686], ["S", "2i", 0.4856, 0.631, 0.6704], ["F", "2i", 0.013, 0.8205, 0.8072], ["F", "2i", 0.0171, 0.5448, 0.8764], ["F", "2i", 0.2157, 0.3459, 0.1421]], "relaxed_in": "r²SCAN+rVV10", "starting_structure": "a measured one from the Crystallography Open Database"}, "values": {"filled_shells": {"C 2p": {"electrons_per_atom": 2.7, "centre_eV": -4.7, "lower_mark_eV": -9.6, "upper_mark_eV": -0.8}, "H 1s": {"electrons_per_atom": 0.7, "centre_eV": -5.22, "lower_mark_eV": -9.7, "upper_mark_eV": -2.6}, "O 2p": {"electrons_per_atom": 4.6, "centre_eV": -3.8, "lower_mark_eV": -7.7, "upper_mark_eV": -1.6}, "N 2p": {"electrons_per_atom": 3.6, "centre_eV": -5.7, "lower_mark_eV": -11.2, "upper_mark_eV": -0.8}, "S 3p": {"electrons_per_atom": 1.6, "centre_eV": -7.42, "lower_mark_eV": -10.7, "upper_mark_eV": -4.3}, "F 2p": {"electrons_per_atom": 5.3, "centre_eV": -6.08, "lower_mark_eV": -9.9, "upper_mark_eV": -4.2}}, "shares_within_0.3_eV_of_the_valence_band_top_percent": {"C 2p": 70, "N 2p": 18, "O 2p": 8, "H 1s": 1, "the rest": 1}, "shares_within_0.3_eV_of_the_conduction_band_bottom_percent": {"C 2p": 73, "S 3p": 8, "O 2p": 4, "H 1s": 3, "N 2p": 2, "the rest": 9}, "shares_of_the_highest_filled_state_percent": {"C 2p": 74, "N 2p": 15, "O 2p": 8, "H 1s": 1, "the rest": 1}, "shares_of_the_lowest_empty_state_percent": {"C 2p": 73, "S 3p": 8, "O 2p": 4, "H 1s": 3, "N 2p": 2, "the rest": 10}}, "ground_state": {"method": "r²SCAN+rVV10", "program": "our DFT code", "energy_above_hull_meV_per_atom": 284, "magnetic_order": "none"}, "notes_on_the_results": {"notes": ["What a shell has below the lowest energy that is counted, as in the 2s bands of N, O and F, is left out, so its count can be short. That limit may run through a band here, so the marks and centres of N 2p and S 3p may depend on it.", "The remaining notes are on the crystal's structure and ground state.", "Its volume ends 5% smaller than in the measured structure from which it began. The calculation leaves out thermal and zero-point expansion."]}, "run_times": {"this_property": ["Our DFT code, r²SCAN+rVV10 single point with density of states (74 atoms, 48 k-points, 294-point k-mesh for the density of states): 5.8 min on 16 vCPUs (Intel Xeon)."]}}